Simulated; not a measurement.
{"formula": "LaOF", "space_group": "R-3m", "property": "point defect", "of": {"defect": "interstitial O"}, "method": {"name": "r²SCAN supercell at one k-point, searched from several starting structures in PBEsol, corrected for its size, and set against HSE06's band edges", "program": "VASP 6.6.1, with our DFT code for the band edges and the permittivity, and pydefect 0.10.1 for the correction"}, "notes": ["Charges from 0 to −2 were calculated, in a supercell of 66 atoms whose images lie 10.7 Å apart. There, at one mean-value k-point, away from Γ, VASP relaxed 14 defect structures with PBEsol, and then, with r²SCAN, the best at each charge that the defect held. A relaxation stops, often at its first step in the second functional, once it is predicted to gain under 4 meV more in the first or 8 meV in the second, and that gain is counted. One that runs out of steps may have up to 50 meV left. The size correction (after Kumagai and Oba) uses a static permittivity of 12.7 to 14.7 by axis.", "The remaining notes are on the crystal's structure and ground state.", "The gap in r²SCAN is typically 20 to 30% too narrow, by our tests."], "caution": "Some of these results are doubtful; see the notes after them.", "values": {"host_band_gap_eV": 5.85, "stable_charges": [0, -2], "further_charges_may_be_stable": true, "transition_levels": [{"charges": "0/-2", "above_valence_band_eV": 2.25, "below_conduction_band_eV": 3.6}], "formation_energy_with_fermi_level_at_valence_band_top_eV": {"0": 1.89, "-1": 4.19, "-2": 6.39}, "formation_energy_with_fermi_level_in_mid_gap_eV": 0.54, "growth_for_these_energies": {"favours_the_defect": "most", "chemical_potentials_from_elements_at_0_K_eV": {"O": -1.1}, "in_equilibrium_with": ["O₂ gas at 1000 K and 1 bar"]}, "opposite_growth": {"chemical_potentials_from_elements_at_0_K_eV": {"O": -6.46}, "in_equilibrium_with": ["elemental La", "solid LaF₃ from the Materials Project"], "adds_to_formation_energy_eV": 5.36}}, "structure": {"cell": {"a": 4.049, "c": 20.224}, "sites": [["La", "6c", 0, 0, 0.2419], ["O", "6c", 0, 0, 0.1228], ["F", "6c", 0, 0, 0.3706]], "relaxed_in": "r²SCAN", "starting_structure": "a calculated one from the Materials Project"}, "ground_state": {"method": "r²SCAN", "program": "our DFT code", "energy_above_hull_meV_per_atom": 0, "magnetic_order": "none"}, "notes_on_the_results": {"notes": ["Aligned by the mean electrostatic potential, HSE06's valence-band top lies 0.66 eV below r²SCAN's, and its conduction-band bottom 0.50 eV above r²SCAN's, whose gap is 4.69 eV with the supercell's settings. Unless it is said below, a deep level stays put while those edges move, so its depth changes by that edge's shift.", "The level (0/−2) takes more than one electron at once, but there the charge −1 lies 0.05 eV higher, so near that a negative U isn't shown.", "At a charge of −2, it has 6 La at 2.62 to 2.65 Å, 6 O at 2.68 Å and 2 F at 2.74 Å. At a charge of 0, it has 1 O at 1.45 Å.", "From its element at 0 K, whatever else that would form, it costs 1.10 eV less.", "At a charge of 0 the defect can capture an electron from the conduction-band bottom, which frees 3.55 eV. Its luminescence isn't settled, since with the atoms held the charge of −1 didn't stay on the defect, so these numbers are only for information. The atoms then rearrange, by 21.2 amu^½ Å in mass-weighted distance, and give 3.49 eV to phonons, so the emission peaks at 0.06 eV. Of that relaxation, 0.22 eV is the correction for the cell's size, mostly for the ions' polarisation beyond it. The motion and its forces are only those within the cell. An atom moves by 1.5 Å or more, so that distance is too long if a like site lies nearer. By the forces that set off that motion, the phonons' mean energy is 8 meV, and so the Huang–Rhys factor is 433. That makes the band 0.39 eV wide at half its height in the cold, and 1.00 eV at 300 K. The two states' parabolas cross 0.00 eV up, which is the classical barrier to capture without light. Any error in HSE06's gap passes into these energies. This capture is at the level (0/−1), 2.30 eV above the valence-band top and 3.55 eV below the conduction-band bottom. That isn't among the levels above, since the state at a charge of −1 misses being stable by 0.05 eV where it comes nearest. In that state, with one unpaired electron and 68% of the atoms' spin on one O, it has 6 O at 2.51 to 2.66 Å, 6 La at 2.70 to 2.74 Å and 2 F at 2.73 Å.", "Much of the conduction-band bottom lies on La, whose 4f levels r²SCAN misplaces, so the defect's levels are less sure than usual. No run was made at a positive charge, since the search stops where PBEsol shows no level of the defect's own for more holes, so such a state isn't ruled out.", "F₂ and O₂ are taken as no richer than at 1000 K and 1 bar, and all else is at 0 K. With the Fermi level less than 2.66 eV below the conduction-band bottom its energy is below zero, so it would form until it had pushed the Fermi level back.", "Each charge's spin was chosen at a k-point that splits degenerate levels, and in PBEsol unless another came close there, so a higher one may be the true one. Only its likeliest places were calculated, so a lower one may have been missed. Only the nearest neighbours are listed, so longer bonds may be left out. HSE06 often makes so wide a gap too narrow, by a few tenths of an eV or, in the widest, by over 2 eV, so levels may lie further from one edge or both than is given, and one just inside the true gap may be missed. The edges' error also passes into the formation energies of charged states, and of those with a shallow or localised carrier."], "on_the_method": {"known_error": "This sort of defect wasn't checked systematically, but donors' levels deeper than 0.1 eV were 0.4 eV from measured ones on average, and anion vacancies' 0.6 eV; formation energies were 0.5 eV off for Schottky and Frenkel pairs, nearly all in halides, and a like calculation of neutral oxygen vacancies was 0.8 eV off."}}, "run_times": {"this_property": ["Our DFT code, r²SCAN single point (6 atoms, 108 k-points): 5 s on 4 vCPUs (AMD EPYC).", "Our DFT code, HSE06 single point with band energies (6 atoms, 64 k-points, bands at 1 k-point): 16 s on 16 vCPUs (AMD EPYC).", "Our DFT code, r²SCAN single point with band energies (6 atoms, 196 k-points, bands at 4 k-points): 5 s on 4 vCPUs (AMD EPYC).", "Our DFT code, r²SCAN DFPT Γ-point phonons, permittivity and Born charges with their ground state (6 atoms, 108 k-points, further k-points of its own for the field's response): 23 s on 4 vCPUs (AMD EPYC).", "pydefect, finite-size charge corrections, 8 runs: 2 to 3 s each on 4 vCPUs (AMD EPYC), summing to 17 s.", "Its runs, timed or not, include those on the perfect crystal, and any on an element, but not those behind its hull of competing phases."]}}